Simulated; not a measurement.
{"formula": "C26H38CuN4O8", "space_group": "P1", "property": "refractive index and optical absorption", "method": {"name": "r²SCAN+rVV10 by independent particles, moved to HSE06's gap, without excitons, local fields, phonons or spin–orbit coupling", "program": "dft", "known_error": "We have no test on magnets, and in our tests on 54 other crystals with direct gaps over 1.2 eV, it missed the refractive index measured below the gap by 3% on average."}, "notes": ["In a magnet one shift for all transitions is crude, and those within an ion's own shell, which colour many such crystals, are missing. Local fields would lower the index and the absorption most for light polarised perpendicular to its layers. In our tests on four layered semiconductors, that index less the one within the layers was 0.2 to 0.6 too high, so a large birefringence may be half the real one, and a small one many times too small or of the wrong sign.", "The onsets share the error of HSE06's gap. In our tests on nine magnetic oxides of copper, HSE06's gap was always wider than the measured one, by 1.4 eV on average.", "Coordinates of k are in the reciprocal axes of the conventional cell.", "The remaining notes are on the crystal's structure and ground state.", "r²SCAN binds monovalent Cu in oxides too weakly against divalent Cu and the metal, by about 0.1 eV for each Cu atom in our test against measurement. So it makes Cu₂O unstable against CuO and Cu, though the real one is stable.", "Without a U, the gap in r²SCAN+rVV10 of a compound with moments on an open d shell can be several times too narrow.", "r²SCAN+rVV10 can choose the wrong magnetic order, or give one to a crystal that really has none."], "caution": "Some of these results are doubtful; see the notes after them.", "structure": {"cell": {"a": 6.471, "b": 10.142, "c": 10.527, "alpha": 90.88, "beta": 81.61, "gamma": 87.14}, "sites": [["N", "1a", 0.0035, 0.0043, 0.0068], ["N", "1a", 0.0312, 0.1847, 0.8994], ["N", "1a", 0.5195, 0.575, 0.3411], ["N", "1a", 0.5576, 0.6292, 0.5354], ["H", "1a", 0.0734, 0.1725, 0.5178], ["H", "1a", 0.0604, 0.8319, 0.0956], ["H", "1a", 0.0988, 0.0813, 0.6558], ["H", "1a", 0.1319, 0.356, 0.8159], ["H", "1a", 0.0896, 0.9941, 0.2832], ["H", "1a", 0.0701, 0.8677, 0.7324], ["H", "1a", 0.0802, 0.6944, 0.724], ["H", "1a", 0.0913, 0.4872, 0.1029], ["H", "1a", 0.0578, 0.3247, 0.1569], ["H", "1a", 0.1514, 0.7875, 0.5827], ["H", "1a", 0.2573, 0.2178, 0.6173], ["H", "1a", 0.1424, 0.466, 0.3346], ["H", "1a", 0.2588, 0.5767, 0.4917], ["H", "1a", 0.331, 0.9515, 0.9992], ["H", "1a", 0.2935, 0.3653, 0.0602], ["H", "1a", 0.3652, 0.1856, 0.8638], ["H", "1a", 0.2797, 0.2254, 0.3102], ["H", "1a", 0.3833, 0.7901, 0.8162], ["H", "1a", 0.4224, 0.9895, 0.6849], ["H", "1a", 0.433, 0.3236, 0.3954], ["H", "1a", 0.5046, 0.8922, 0.5449], ["H", "1a", 0.4878, 0.9057, 0.1813], ["H", "1a", 0.5189, 0.2807, 0.2314], ["H", "1a", 0.5457, 0.5058, 0.1551], ["H", "1a", 0.5065, 0.0069, 0.3164], ["H", "1a", 0.5648, 0.0705, 0.1621], ["H", "1a", 0.5955, 0.2865, 0.7462], ["H", "1a", 0.6632, 0.6548, 0.7078], ["H", "1a", 0.661, 0.8947, 0.6707], ["H", "1a", 0.6841, 0.2012, 0.6002], ["H", "1a", 0.7105, 0.1225, 0.745], ["H", "1a", 0.7285, 0.1169, 0.9713], ["H", "1a", 0.808, 0.8411, 0.2691], ["H", "1a", 0.8342, 0.5985, 0.2503], ["H", "1a", 0.8853, 0.6661, 0.5003], ["H", "1a", 0.9348, 0.369, 0.6487], ["H", "1a", 0.8557, 0.0456, 0.3842], ["H", "1a", 0.9274, 0.1276, 0.2391], ["Cu", "1a", 0.5684, 0.61, 0.9574], ["C", "1a", 0.1018, 0.1808, 0.6173], ["C", "1a", 0.1592, 0.7814, 0.6858], ["C", "1a", 0.2142, 0.0219, 0.9739], ["C", "1a", 0.231, 0.135, 0.9066], ["C", "1a", 0.1714, 0.4006, 0.1377], ["C", "1a", 0.2679, 0.4306, 0.2583], ["C", "1a", 0.3024, 0.667, 0.1903], ["C", "1a", 0.3851, 0.781, 0.7123], ["C", "1a", 0.4001, 0.5308, 0.7363], ["C", "1a", 0.382, 0.3082, 0.3021], ["C", "1a", 0.4201, 0.5931, 0.4604], ["C", "1a", 0.4196, 0.5416, 0.23], ["C", "1a", 0.5007, 0.8958, 0.6493], ["C", "1a", 0.5117, 0.6499, 0.6743], ["C", "1a", 0.5789, 0.9816, 0.2182], ["C", "1a", 0.7182, 0.2178, 0.6977], ["C", "1a", 0.7269, 0.6012, 0.3387], ["C", "1a", 0.7506, 0.6353, 0.4609], ["C", "1a", 0.7866, 0.8106, 0.0081], ["C", "1a", 0.8177, 0.396, 0.9058], ["C", "1a", 0.8061, 0.9334, 0.2171], ["C", "1a", 0.8954, 0.1034, 0.9604], ["C", "1a", 0.9338, 0.2725, 0.6939], ["C", "1a", 0.9223, 0.8931, 0.0821], ["C", "1a", 0.9279, 0.0311, 0.2842], ["C", "1a", 0.9868, 0.304, 0.8293], ["O", "1a", 0.1776, 0.7267, 0.2742], ["O", "1a", 0.3321, 0.4485, 0.6678], ["O", "1a", 0.3373, 0.6984, 0.0721], ["O", "1a", 0.3789, 0.5286, 0.8585], ["O", "1a", 0.7062, 0.8561, 0.9172], ["O", "1a", 0.7098, 0.3599, 0.0049], ["O", "1a", 0.7623, 0.6953, 0.0533], ["O", "1a", 0.801, 0.5087, 0.8547]], "relaxed_in": "r²SCAN+rVV10", "starting_structure": "a measured one from the Crystallography Open Database"}, "values": {"refractive_index_at_long_wavelengths": 1.58, "electronic_permittivity": 2.5, "refractive_index_at_589_nm": 1.6, "refractive_index_at_589_nm_by_polarisation": {"at 29° from b": 1.58, "at 25° from a": 1.59, "at 21° from c": 1.63}, "birefringence_at_long_wavelengths": 0.049, "birefringence_at_589_nm": 0.051, "abbe_number": 54, "onset_of_direct_absorption_at_1_per_μm_eV": 5.04, "onset_above_band_gap_eV": 0.9, "onset_of_direct_absorption_at_10_per_μm_eV": 5.21, "direct_absorption_at_589_nm_per_μm": 0, "efficiency_of_an_ideal_solar_cell_0.5_μm_thick_by_direct_absorption_percent": 0.0}, "ground_state": {"method": "r²SCAN+rVV10", "program": "dft", "energy_above_hull_meV_per_atom": 153, "magnetic_order": "ferromagnetic", "kind_of_order_is_decided_in_this_method": false}, "notes_on_the_results": {"notes": ["Every transition is moved up by 2.17 eV, which makes the least direct gap 4.62 eV, as in HSE06. The band gap in HSE06 is 4.14 eV, and without a phonon or the flip of a spin nothing is absorbed between the two.", "The transition across r²SCAN+rVV10's least direct gap, at the zone-boundary point k = (0, 0, 0.5), is forbidden or nearly so: its Kane energy 2|p|²/m is under 0.01 eV. The first transition at that point whose mean Kane energy is 1 eV or more lies 3.01 eV higher.", "Direct absorption that is under 1 per μm, but can still matter in a thick piece, begins at the least direct gap of 4.62 eV.", "Some polarisation reaches 1 per μm at 4.62 eV, but from 4.65 to 5.02 eV none does, and only at 5.86 eV do they all. The first polarisation lies nearly perpendicular to the ab plane and the last at 14° from a, 72° apart. In between, the strongest absorption falls back to 0.00 per μm, at 4.77 eV.", "Up to 12 eV, the mean ε₂, smoothed, has 6 peaks, of which the lowest in energy and the most prominent are 0.40 at 5.2 eV, 0.83 at 6.9 eV, 1.2 at 7.7 eV and 1.9 at 8.4 eV.", "A weaker band lies below the main absorption, and the onset at 1 per μm may be either's.", "The remaining notes are on the crystal's structure and ground state.", "The crystal's relaxation moved far from the starting structure.", "The magnetic order is undecided, since the lowest states are too close to rank with confidence."]}, "run_times": {"this_property": ["HSE06 single point with band energies (77 atoms, 12 k-points, bands at 4 k-points, spin-polarised): 2.1 min on 32 vCPUs (AMD EPYC).", "r²SCAN+rVV10 single point with independent-particle optics, 2 runs (77 atoms, 64 k-points, spin-polarised): 4.3 min (1 k-point for the optics, 97 empty bands) and 42 min (174 empty bands) on 16 vCPUs (AMD EPYC).", "Together these used 13 vCPU-hours."]}}